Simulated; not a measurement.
{"formula": "Sr2TcO4", "space_group": "I4/mmm", "property": "effective masses", "method": {"name": "r²SCAN without spin–orbit coupling or phonons, as the bare bands' conductivity masses, averaged over each edge's carriers at 300 K", "program": "The DFT code and BoltzTraP2 26.3.1", "known_error": "We have no test on magnets, whose masses depend strongly on the functional."}, "notes": ["A carrier's mass is the harmonic mean over directions.", "The distance to the next band is the least at one k-point, among the states within 0.1 eV of the edge.", "The masses are averaged over magnetic domains.", "The moments are held in their order, which a real crystal may have lost at 300 K. Another order, even of nearly the same energy, can halve or double a heavy mass.", "Values are capped at 50 mₑ. A heavier mass is only rough, and the interpolation's noise can make it far too light.", "The remaining notes are on the crystal's structure and ground state.", "r²SCAN can choose the wrong magnetic order, or give one to a crystal that really has none."], "caution": "Some of these results are doubtful; see the notes after them.", "structure": {"cell": {"a": 3.925, "c": 12.677}, "sites": [["Sr", "4e", 0, 0, 0.3538], ["Tc", "2a", 0, 0, 0], ["O", "4c", 0, 0.5, 0], ["O", "4e", 0, 0, 0.1619]], "relaxed_in": "r²SCAN", "starting_structure": "a calculated one from the Materials Project"}, "values": {"electron_mass_mₑ": 1.4, "electron_masses_by_direction_mₑ": {"in the ab plane": 1.4, "along c": 1.4}, "electron_density_of_states_mass_mₑ": 1.3, "effective_density_of_conduction_states_at_300_K_per_cm3": 3.7e+19, "distance_to_the_next_conduction_band_of_its_spin_eV": 0.07, "hole_mass_mₑ": 1.6, "hole_masses_by_direction_mₑ": {"in the ab plane": 1.1, "along c": "over 50"}, "hole_density_of_states_mass_mₑ": 3.7, "effective_density_of_valence_states_at_300_K_per_cm3": 1.8e+20, "distance_to_the_next_valence_band_of_its_spin_eV": 0.41}, "ground_state": {"method": "r²SCAN", "program": "dft", "energy_above_hull_meV_per_atom": 0, "magnetic_order": "antiferromagnetic"}, "notes_on_the_results": {"notes": ["Holes: 1.10 mₑ in the ab plane and 1200 along c, with a harmonic mean of 1.65. Their density-of-states mass, with all bands and valleys, is 3.74 mₑ. At the edge's own wavevector, the next band of its spin lies 0.56 eV lower. Among the states within 0.1 eV of the edge, that vertical distance falls to about 0.41 eV.", "The gap of these bands, 1.48 eV, is well under HSE06's, 2.81, so their edges may be other states than the real ones, or have other shapes.", "The magnetic cell is twice as large as the crystal's primitive cell. That folds the bands, so the next band can be the same one, brought from another wavevector.", "The remaining notes are on the crystal's structure and ground state.", "Without a U, the gap in r²SCAN of a compound with moments on an open d shell can be several times too narrow."]}, "run_times": {"this_property": ["r²SCAN single point with band energies, 5 runs (14 atoms, 200 k-points, spin-polarised): from 12 s (bands at 58 k-points) to 21 s (bands at 320 k-points) on 16 vCPUs (AMD EPYC), summing to 91 s.", "BoltzTraP2, band interpolation and Boltzmann transport (14 atoms, 10 bands, 562 irreducible k-points): 11 s on 4 vCPUs (Intel Xeon).", "Together these used 25 vCPU-minutes."]}}